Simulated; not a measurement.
{"property": "how strain changes a point defect's energies", "host": "θ-phase CuAl2", "formula": "CuAl2", "defect": "Pd on a site of Al", "symbol": "Pd_Al", "method": "Plane-wave PAW DFT, in a supercell of 96 sites with 6×6×6 k-points, Methfessel–Paxton smearing of 0.2 eV and the defect's own symmetry, at 0 K and without vibrations, dispersion or spin–orbit coupling. It started on that site and was rattled and relaxed, and no other site was searched. PBEsol relaxed the atoms to 0.005 eV/Å without strain, and to 0.01 at each strain of the series. r²SCAN and RPBE each moved the atoms again, without strain. Each method has its own lattice and elastic constants, and its cutoff's middle is 390 eV in PBEsol, 450 eV in r²SCAN and 390 eV in RPBE. Each relaxed cell was searched for lower electronic states of that symmetry. A strained one starts from the unstrained structure and magnetic order, so another form may come lower under strain. Dipoles come from the stress less the perfect supercell's, averaged over the defect's own symmetry.", "known_error": "On about 4×4×4 k-points the main method (PBEsol, or RPBE in Fe, Co and Ni) missed 63 measured volumes of solutes and vacancies in elemental metals by just over 25% of their mean size on average, with every clear sign right, which narrowly fails a mark that was set beforehand. It was worst in iron and for both vacancies that were checked, whose contractions came out about twice the measured ones. No compound was checked. The series' departures from straight lines depend on the k-mesh, and are unsure.", "definitions": "Strain and stress are positive in tension. The conventional cell's a lies along x and its b in the plane of x and y, and tensors are listed as xx, yy, zz, yz, xz and xy. The elastic dipole is minus the formation energy's slope in the strain, with the atoms' chemical potentials fixed. The relaxation volume is that energy's slope in the pressure, where 1 Å³ is 6.24 meV/GPa. It's the crystal's change of volume at a fixed number of sites. An atom's listed neighbours are only its nearest, and may leave out bonds that are over about a tenth longer. Under biaxial strain the crystal is a film on the named plane with a free face, and under uniaxial stress a bar along the named direction with free sides, both by linear elasticity.", "notes": ["In this host the slopes under biaxial strain or uniaxial stress may depend on the k-mesh. In three of eight repeats on a finer k-mesh in non-cubic metals, a single defect's slope under biaxial strain or uniaxial stress moved by 12 to 17%, while its volume held."], "host_crystal": {"space_group": "I4/mcm", "a_b_c_Å": {"PBEsol": [5.999, 5.999, 4.818], "r²SCAN": [6.001, 6.001, 4.8], "RPBE": [6.107, 6.107, 4.913]}, "volume_per_atom_Å3": {"PBEsol": 14.45, "r²SCAN": 14.4, "RPBE": 15.27}, "bulk_modulus_GPa": {"PBEsol": 109, "r²SCAN": 114, "RPBE": 94}, "elastic_constants_in_PBEsol_GPa": {"C11": 186, "C12": 78, "C13": 65, "C33": 194, "C44": 33, "C66": 54}}, "structure_in_PBEsol": {"point_group_within_0.04_Å": "mm2", "in_words": "One Pd has 1 Al at 2.54 Å, 4 Cu at 2.68 Å and 2 Al at 2.76 Å, and lies on a site of Al, which in the perfect crystal has 5 neighbours at a mean 2.59 Å.", "nearest_atoms_Å": ["Pd 0.00 0.00 0.00", "Al -1.79 -1.79 0.00", "Cu -0.92 2.21 1.21", "Cu -0.92 2.21 -1.21", "Cu 2.21 -0.92 -1.21", "Cu 2.21 -0.92 1.21", "Al 1.11 1.11 2.27", "Al 1.11 1.11 -2.27"]}, "Bader_charges_and_volumes_in_PBEsol": "Pd -1.14 e and 20.9 Å³; the perfect host's Al +0.90 e and 11.9 Å³; the perfect host's Cu -1.81 e and 19.5 Å³", "elastic_dipole_eV": {"PBEsol": [-0.3, -0.3, -5.8, 0.0, 0.0, -1.4], "r²SCAN": [0.2, 0.2, -5.9, 0.0, 0.0, -1.3], "RPBE": [0.3, 0.3, -4.8, 0.0, 0.0, -1.2]}, "relaxation_volume_Å3": {"PBEsol": -3.3, "r²SCAN": -2.6, "RPBE": -2.5}, "slopes_of_the_formation_energy": {"meV_per_%_of_biaxial_strain": {"(0 0 1)": {"PBEsol": -33, "r²SCAN": -44, "RPBE": -36}}, "meV_per_%_of_strain_under_uniaxial_stress": {"[1 0 0]": {"PBEsol": -11, "r²SCAN": -14, "RPBE": -11}}}, "agreement_of_the_methods": "Each of the defect's volumes and slopes has 3 methods. Of the 3 that aren't close to zero, they agree on every sign, and their range is a median 24% of the largest size.", "series_in_PBEsol": {"hydrostatic_pressure": {"volume_change_%": [-1.5, 0.0, 1.5], "pressure_GPa": [1.69, 0.0, -1.58], "defect": {"change_in_formation_energy_meV": [-33, 0, 33], "mean_distance_from_Pd_to_its_3_nearest_Al_Å": [2.676, 2.686, 2.696]}}, "biaxial_strain_on_(0 0 1)": {"strain_%": [-2.0, -1.0, 0.0, 1.0, 2.0], "stress_GPa": [-4.53, -2.26, 0.0, 2.13, 4.16], "volume_change_per_unit_strain": 1.33, "defect": {"change_in_formation_energy_meV": [41, 26, 0, -42, -105], "mean_distance_from_Pd_to_its_3_nearest_Al_Å": [2.681, 2.683, 2.686, 2.688, 2.691]}}, "uniaxial_stress_along_[1 0 0]": {"strain_%": [-1.0, 0.0, 1.0], "stress_GPa": [-1.43, 0.0, 1.45], "volume_change_per_unit_strain": 0.44, "defect": {"change_in_formation_energy_meV": [7, 0, -16], "mean_distance_from_Pd_to_its_3_nearest_Al_Å": [2.686, 2.686, 2.687]}}}, "run_times": ["PBEsol relaxation, in the DFT code (96 atoms): 42 s on 32 vCPUs (Intel Xeon).", "PBEsol relaxation and search for lower states of the perfect supercell, in the DFT code (96 atoms): 37 s on 32 vCPUs (AMD EPYC).", "PBEsol relaxation and search for lower states, in the DFT code (96 atoms): 402 s on 32 vCPUs (AMD EPYC 9755).", "PBEsol relaxations and searches for lower states under strain of the perfect supercell, in the DFT code, 3 runs (96 atoms): 70 to 139 s each on 32 vCPUs (AMD EPYC).", "PBEsol relaxations and searches for lower states under strain, in the DFT code, 3 runs (96 atoms): 661 to 1,050 s each on 32 vCPUs (AMD EPYC 9755, Intel Xeon).", "r²SCAN relaxation and search for lower states of the perfect supercell, in the DFT code (96 atoms): 51 s on 32 vCPUs (AMD EPYC).", "r²SCAN relaxation and search for lower states, in the DFT code (96 atoms): 735 s on 32 vCPUs (AMD EPYC 9755).", "RPBE relaxation and search for lower states of the perfect supercell, in the DFT code (96 atoms): 33 s on 32 vCPUs (AMD EPYC).", "RPBE relaxation and search for lower states, in the DFT code (96 atoms): 532 s on 32 vCPUs (Intel Xeon)."]}